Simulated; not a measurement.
{"material": "amorphous Al₅₇Si₂₃K₂₀ oxide", "nominal_atomic_percent": {"Al": 23.6, "K": 8.28, "O": 58.59, "Si": 9.52}, "how_its_cells_were_made": "The learned potential PET-MAD-S 1.6 cooled 6 melts of about 100 atoms (starting temperature 3900 to 4300 K) at 85 to 95 K/ps, with its pressure corrected to DFT's, to 45% of their starting temperature, and then to 300 K in a few ps. VASP, in r²SCAN+rVV10 without spin, then relaxed each glass's atoms and volume at 0 K. Springs kept the hot anions from pairing. So fast a quench leaves more disorder than a real glass has, and the composition may really crystallise or unmix.", "cell": "Number 3 of 6. One cell's values scatter about the glass's.", "atoms_in_the_cell": {"Al": 24, "K": 8, "O": 60, "Si": 10}, "structure": {"method": "A learned potential's quench, last relaxed in r²SCAN+rVV10 by our DFT code.", "cubic_cell_side_angstrom": 11.653, "positions_angstrom": {"Al": [[11.02, 4.0, 4.65], [5.9, 2.47, 9.48], [9.45, 8.32, 7.2], [2.73, 3.94, 2.53], [8.76, 10.86, 2.45], [10.28, 7.43, 4.44], [9.6, 8.24, 0.1], [5.14, 5.85, 2.57], [11.46, 7.97, 9.69], [4.45, 4.43, 0.16], [8.25, 3.6, 11.0], [1.61, 3.72, 11.45], [7.44, 4.9, 8.97], [3.44, 1.64, 7.47], [9.08, 10.96, 10.92], [6.59, 7.4, 6.72], [7.36, 8.7, 9.48], [5.93, 4.52, 5.35], [6.81, 6.59, 11.54], [7.79, 7.02, 2.5], [0.25, 10.47, 0.02], [2.11, 5.85, 9.77], [4.66, 1.85, 0.47], [5.88, 1.68, 6.71]], "K": [[7.93, 3.24, 3.49], [0.01, 1.49, 2.21], [10.88, 1.76, 9.42], [5.28, 10.16, 11.63], [2.51, 6.52, 4.97], [4.67, 1.38, 3.81], [4.25, 9.97, 7.55], [9.54, 0.57, 5.5]], "O": [[6.11, 7.29, 2.66], [6.18, 0.8, 9.88], [0.66, 10.16, 1.72], [11.37, 8.63, 3.82], [2.2, 2.5, 6.64], [2.97, 4.87, 11.03], [4.53, 5.05, 6.22], [2.88, 0.72, 8.84], [3.61, 0.68, 11.45], [4.01, 3.19, 1.43], [3.42, 5.55, 2.64], [5.85, 4.71, 3.66], [10.72, 8.58, 8.27], [7.9, 2.41, 0.51], [0.07, 2.32, 4.96], [7.65, 10.18, 3.61], [8.62, 7.8, 3.88], [10.27, 6.75, 10.51], [7.96, 11.24, 0.67], [4.99, 7.3, 7.38], [8.6, 5.46, 2.45], [8.82, 5.2, 7.99], [10.46, 3.66, 2.96], [3.13, 5.6, 8.4], [8.68, 9.25, 10.56], [5.18, 3.09, 10.93], [9.77, 6.85, 6.12], [10.85, 5.95, 3.73], [2.56, 2.95, 3.99], [4.95, 2.51, 8.03], [8.22, 0.92, 2.67], [6.44, 2.89, 5.63], [0.93, 4.56, 5.31], [5.54, 5.63, 0.75], [6.27, 7.77, 10.43], [8.15, 7.38, 0.79], [5.8, 5.17, 8.58], [1.6, 2.19, 10.64], [11.22, 8.93, 11.15], [9.51, 4.26, 5.56], [7.16, 0.69, 7.37], [6.6, 8.6, 5.5], [0.59, 4.9, 10.48], [7.27, 5.8, 6.0], [1.48, 11.12, 10.65], [10.56, 11.57, 11.53], [1.4, 7.38, 9.65], [9.94, 3.95, 10.89], [5.85, 1.01, 1.4], [9.1, 9.39, 5.83], [8.69, 0.11, 9.43], [10.34, 11.04, 3.27], [6.62, 10.15, 8.86], [10.86, 5.65, 1.05], [1.37, 3.69, 1.48], [7.86, 7.88, 7.94], [4.45, 0.73, 6.32], [9.76, 9.27, 1.68], [7.63, 5.26, 10.72], [7.53, 3.16, 9.41]], "Si": [[1.54, 3.03, 5.28], [11.08, 9.73, 2.66], [7.17, 0.03, 8.85], [7.46, 1.07, 1.27], [4.55, 5.74, 7.7], [2.38, 0.76, 10.38], [10.19, 5.16, 2.45], [8.88, 5.44, 6.41], [10.77, 5.32, 11.11], [7.91, 9.09, 4.73]]}}, "density": {"method": "The volume that VASP's r²SCAN+rVV10 gave after the learned potential's quench.", "known_error": "It was 4% from the measured density (root mean square) in 45 oxide glasses and dense films.", "caution": "Some of these results are doubtful; see the notes after them.", "g_per_cm3": 2.31, "notes_on_the_results": {"caution": ["In this cell, 7.5% of the volume lies over 2.2 Å from any atom, where another cell of this glass has 1%. Such holes can put the density, the conductivity and the dielectric constants far under a dense film's."]}}, "thermal_conductivity": {"method": "Calculated by the harmonic theory of Allen and Feldman, in r²SCAN+rVV10 without spin, by our plane-wave PAW DFT code. That relaxed the cell's atoms again at its volume, to 0.003 eV/Å, and found its force constants by perturbation theory, at 500 eV and Γ. They were interpolated to 4×4×4 wavevectors, with the long-ranged forces of the Born charges. A mode's diffusivity sums its couplings to the others by the heat flux, and we gave that sum's delta function a Gaussian's standard deviation of 1.3 meV, which is four spacings of the lower half of the modes. The modes have Bose–Einstein statistics, and the structure is frozen at every temperature. Anharmonicity, the long free paths of sound waves, any electrons' heat and a film's interfaces are left out.", "known_error": "It usually reads low, and it failed its check on films. For about 55 bulk oxide glasses at room temperature, it gave a median 0.8 of the measured value, and 0.65 to 1.1 for eight in ten. About a quarter of those were measured as diffusivities, which we multiplied by our own heat capacities. For 19 oxide and nitride films the median was 0.8 too, but that range was 0.5 to 1.6, and it predicted the changes between one laboratory's films no better than assuming none. In–Zn and In–Ga–Zn oxides read 0.45 to 0.75, and no oxide of Hf or Zr could be checked. Other temperatures are nearly unchecked, and the cold values can be much lower still, as Si₃N₄'s was at 100 K.", "at_300_k_w_per_m_k": 0.737, "along_x_y_and_z_at_300_k_w_per_m_k": [0.7, 0.66, 0.85], "by_temperature_w_per_m_k": {"100 K": 0.364, "150 K": 0.508, "200 K": 0.609, "250 K": 0.682, "300 K": 0.737, "400 K": 0.809, "500 K": 0.852, "600 K": 0.88}}, "dielectric_response": {"method": "Perturbation theory in r²SCAN+rVV10 by our DFT code, on a shifted 2×2×2 mesh, with the ions' part from the harmonic modes at Γ. One soft mode can dominate that part in a cell.", "known_error": "These weren't themselves checked against measurements. In 356 oxide cells both constants were a median 2% above those of a method in VASP, whose static constant erred by about 25% against measured oxides. That one was 1.6 to 1.8 times too high for five of nine films with much La or Zr, and only 0.4 to 0.6 of the four highest measured constants, those of Nb₂O₅, SrTa₂O₆, LaLuO₃ and a bismuth borate.", "electronic_dielectric_constant": 2.23, "static_dielectric_constant": 6.09, "mean_born_charges_e": {"Al": 2.49, "K": 1.18, "O": -1.64, "Si": 2.9}}, "run_times": ["r²SCAN+rVV10 relaxation, perturbation theory with a field and Allen–Feldman sums in our DFT code (102 atoms): 391 s on 16 vCPUs (AMD EPYC)."]}